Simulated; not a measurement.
{"formula": "NpRu2", "space_group": "Fd-3m", "property": "a calculation that gave no result", "of": {"calculation": "a slab", "settings": {"faces": 3, "most_electrons": 2100, "hybrid_electrons": 1200, "states": true, "thickness": 12, "hybrid": false}, "face": "(2 1 0)", "cut": "1 of 2"}, "method": {"name": "a slab, for the crystal as relaxed in r²SCAN", "program": "dft"}, "notes": ["The remaining notes are on the crystal's structure and ground state.", "A partly filled 5f shell has several states in r²SCAN, and a calculation can end in one that is up to 0.1 eV per atom above the lowest, with another gap and another ranking of the magnetic orders. In our tests, r²SCAN's volumes for metals with moments on uranium, plutonium or americium ran from 6% too small to 15% too large.", "The ground state's moments on neptunium are the spins alone, without the orbital moments that spin–orbit coupling brings. The real moments on neptunium, and their order, may be quite different, and in many such metals they vanish.", "DFT can miss strong correlation in the 5f bands of neptunium, so the real states at the Fermi level may be quite different.", "The magnetic orders were compared without spin–orbit coupling, which is strong on Ru, and can change which is lowest.", "r²SCAN can give a metal moments that are too large, or that the real one lacks, and can choose the wrong order."], "structure": {"origin_choice": 2, "cell": {"a": 7.508}, "sites": [["Np", "8a", 0.125, 0.125, 0.125], ["Ru", "16d", 0.5, 0.5, 0.5]], "relaxed_in": "r²SCAN", "starting_structure": "a measured one from the Crystallography Open Database"}, "ground_state": {"method": "r²SCAN", "program": "dft", "energy_above_hull_meV_per_atom": 0, "magnetic_order": "ferrimagnetic"}, "notes_on_the_results": {"notes": ["The slab of (2 1 0) gave no values. A run needed more time or memory than it was given."]}, "run_times": {"this_calculation": ["The learned potential PET-OMat, first guess at the structure, which DFT may not use (6 atoms): 8 s on 4 vCPUs (AMD EPYC).", "The learned potential PET-OMat, screening and relaxations of candidate slabs, 4 runs (at most 96 atoms): from 1.8 min (1 face) to 7.3 min (7 faces) on 16 vCPUs, summing to 16 min.", "r²SCAN relaxation in a fixed cell, with its SCF unconverged, 3 runs (spin-polarised, cell with vacuum): from 94 min (36 atoms, 28 k-points, 1 step) to 4.6 h (42 atoms, 20 k-points, 9 steps) on 16 vCPUs (AMD EPYC), summing to 7.9 h.", "r²SCAN relaxation in a fixed cell, with its SCF unconverged, 2 runs (84 atoms, 12 k-points, spin-polarised, cell with vacuum): 2.4 to 4.3 h each on 32 vCPUs.", "r²SCAN relaxation in a fixed cell, out of memory, 2 runs (spin-polarised, cell with vacuum): 4 s (42 atoms, 20 k-points) and 8 s (84 atoms, 12 k-points) on 32 vCPUs (AMD EPYC).", "r²SCAN relaxation in a fixed cell, unfinished (36 atoms, 28 k-points, spin-polarised, cell with vacuum): 5.0 h on 32 vCPUs (AMD EPYC).", "r²SCAN relaxation in a fixed cell (36 atoms, 25 k-points, spin-polarised, cell with vacuum, 12 steps): 2.3 h on 16 vCPUs (AMD EPYC).", "r²SCAN relaxation in a fixed cell (36 atoms, 25 k-points, spin-polarised, cell with vacuum, 13 steps): 3.0 h on 32 vCPUs (AMD EPYC).", "r²SCAN single point, 2 runs (spin-polarised): 3.8 min (12 atoms, 1,152 k-points) and 65 min (36 atoms, 64 k-points, cell with vacuum) on 16 vCPUs (AMD EPYC).", "Together these used 656 vCPU-hours."]}}